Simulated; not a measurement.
{"formula": "Ce2O3", "space_group": "P-3m1", "property": "relaxed structure and ground state", "method": {"name": "B3LYP", "program": "dft", "in_general": "The crystal is relaxed with density functional theory in a plane-wave PAW code, using B3LYP, a hybrid functional that was fitted to molecules, with a fifth of exact exchange, with spin. DFT starts from a learned potential's guess (PET-MAD or PET-OMat) where that lies near the starting structure, and from the starting structure too where the guess goes far. A few collinear magnetic orders are tried wherever a moment survives, and the relaxation keeps the starting symmetry unless such an order lowers it. All this is at 0 K, for perfectly ordered crystals, without zero-point energy, spin–orbit coupling, a Hubbard U or long-range dispersion forces. Here r²SCAN relaxes each crystal first and searches its magnetic orders. B3LYP then relaxes it again on a coarser k-mesh, and its energy is corrected to the usual mesh by the change that r²SCAN shows between the two. In HSE06, where we tested it, that leaves an error of about 2 meV per atom in an insulator, and up to 20 in a metal. Where both functionals give a crystal no moments and a gap of over 0.15 eV, and r²SCAN shows that the coarser mesh displaces its structure, that is corrected in the same way.", "caveats": ["Elemental Ce has several states of the f electrons in B3LYP, and we haven't checked that the lowest is found. So a formation energy is less sure than usual.", "A structure of 1926 has it in P321. This is the accepted one, in P-3m1."]}, "notes": ["Ce's 4f electrons are in the valence. Functionals often place such levels poorly, and we haven't tested B3LYP on them.", "Elemental Ce has several states of the f electrons in B3LYP, and we haven't checked that the lowest is found. So a formation energy is less sure than usual."], "values": {"volume_Å3_per_atom": 16.35, "density_g_per_cm3": 6.67, "formation_energy_eV_per_atom": -3.743, "band_gap_eV": 3.33, "least_direct_gap_eV": 3.34, "magnetic_order": "antiferromagnetic", "net_spin_moment_μB_per_formula_unit": 0.0, "largest_atomic_spin_moment_μB": 0.93}, "structure": {"cell": {"a": 3.895, "c": 6.222}, "sites": [["Ce", "2d", "1/3", "2/3", 0.2478], ["O", "1a", 0, 0, 0], ["O", "2d", "1/3", "2/3", 0.645]], "relaxed_in": "B3LYP", "starting_structure": "a calculated one from the Materials Project", "before_relaxation": {"space_group": "P-3m1", "cell": {"a": 3.871, "c": 5.896}, "sites": [["Ce", "2d", "1/3", "2/3", 0.2387], ["O", "1a", 0, 0, 0], ["O", "2d", "1/3", "2/3", 0.6489]]}}, "notes_on_the_results": {"notes": ["Relaxed Ce₂O₃: space group P-3m1, 5 atoms in the primitive cell, 16.35 Å³ per atom, 6.67 g/cm³", "Neighbours: Ce has 7 O (3 at 2.35, 1 at 2.47 and 3 at 2.73 Å). O1 has 6 Ce at 2.73 Å. O2 has 4 Ce (3 at 2.35 and 1 at 2.47 Å). The shortest Ce–Ce distance is 3.82 Å.", "Formation energy: −3.743 eV per atom, from double hcp Ce (space group P6_3/mmc, ferromagnetic in the lowest state that our search found in B3LYP; B3LYP puts this form 18 meV per atom lower than fcc Ce) and O₂ molecules.", "Magnetism: antiferromagnetic, with no net moment. Spins are opposed in all of the Ce–Ce pairs at 3.82 Å and in all at 3.86 Å. The spins form alternating (001) layers, 3.1 Å apart. The pairs that O bridges at over 140° are Ce–O–Ce at 5.45 Å (180°), all opposed. The moments within atomic spheres, whose radii are about 0.4 of each atom's shortest bond and so grow with it, are Ce ±0.93 μB. r²SCAN searched the magnetic orders from 16 collinear starts, and its best with opposed spins was then relaxed in B3LYP, as were parallel spins. In B3LYP it lies 1.7 meV per Ce below them. In r²SCAN itself, the best order with opposed spins lies 2.9 meV per Ce below parallel spins.", "r²SCAN had relaxed the crystal to 15.74 Å³ per atom.", "Band gap (B3LYP): 3.33 eV, indirect, from Γ to K. The least direct gap is 3.34 eV, at K. On this structure r²SCAN's gap is 0.67 eV, and direct."]}, "run_times": {"this_calculation": ["r²SCAN single point, 20 runs: from 3 s (5 atoms, 288 k-points, light settings) to 89 s (5 atoms, 240 k-points, spin-polarised, light settings) on 4 vCPUs (AMD EPYC), summing to 9.4 min.", "r²SCAN single point, 12 runs (spin-polarised): from 19 s (20 atoms, 72 k-points, light settings) to 13 min (20 atoms, 288 k-points) on 16 vCPUs, summing to 35 min.", "r²SCAN relaxation, 8 runs (spin-polarised): from 26 s (5 atoms, 600 k-points, 8 steps) to 26 min (20 atoms, 288 k-points, 5 steps) on 16 vCPUs, summing to 71 min.", "r²SCAN relaxation (20 atoms, 288 k-points, spin-polarised, 4 steps): 17 min on 32 vCPUs (AMD EPYC).", "r²SCAN relaxation, with its SCF unconverged, 4 runs (spin-polarised): from 27 s (5 atoms, 480 k-points) to 3.6 min (20 atoms, 288 k-points) on 16 vCPUs (AMD EPYC), summing to 6.2 min.", "B3LYP single point, 5 runs (spin-polarised): from 65 s (5 atoms, 108 k-points) to 29 min (20 atoms, 48 k-points) on 16 vCPUs, summing to 53 min.", "PBEsol+U single point, 5 runs (spin-polarised): from 3 s (5 atoms, 36 k-points) to 49 s (20 atoms, 8 k-points) on 4 vCPUs (AMD EPYC), summing to 99 s.", "PBEsol+U search for the lowest filling of the orbitals, 2 runs (spin-polarised, light settings): 12 s (5 atoms, 36 k-points) and 50 s (20 atoms, 8 k-points) on 4 vCPUs (AMD EPYC).", "B3LYP relaxation, 2 runs (spin-polarised, 6 steps): 19 min (5 atoms, 192 k-points) and 46 min (20 atoms, 48 k-points) on 16 vCPUs.", "r²SCAN single point with band energies (5 atoms, 432 k-points, bands at 397 k-points, spin-polarised): 21 s on 16 vCPUs (AMD EPYC).", "r²SCAN single point with band energies (5 atoms, 432 k-points, bands at 37 k-points, spin-polarised): 36 s on 4 vCPUs (AMD EPYC).", "B3LYP single point with band energies (5 atoms, 108 k-points, bands at 2 k-points, spin-polarised): 78 s on 16 vCPUs (AMD EPYC).", "Together these used 72 vCPU-hours."]}}